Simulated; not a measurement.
{"formula": "ZnTe", "space_group": "P6_3mc", "property": "electronic permittivity and Born charges", "method": {"name": "HSE06 perturbation theory, with the ions held, on the structure from r²SCAN+rVV10", "program": "dft", "known_error": "In our tests of HSE06 on 19 crystals without moments, the electronic permittivity was typically 2% from the measured one, and at worst 35% too low."}, "notes": ["The indices and the reflectance, at normal incidence, hold well below the gap and above the vibrations, and the polarisability is by Clausius and Mossotti's relation. A single permittivity is a mean over directions, and the single index and the reflectance follow from the mean electronic permittivity. The principal indices are listed lowest first, and the birefringence is their spread.", "Tensors have x along a and y in the plane of a and b, and a Born tensor is that of the atom at its site's listed position, with a row for each direction of the field. An element's sites are numbered in the structure's order.", "The structure's stability wasn't tested in HSE06.", "The values leave out spin–orbit coupling.", "The remaining notes are on the crystal's structure and ground state.", "A crystal with this formula and space group has been made, but this one began from another, predicted structure, and needn't have the same arrangement of atoms.", "The gap in r²SCAN+rVV10 is typically 20 to 30% too narrow, by our tests.", "With spin–orbit coupling a gap in r²SCAN+rVV10 is usually too narrow, so it needn't be nearer the real one than the gap without."], "caution": "Some of these results are doubtful; see the notes after them.", "values": {"electronic_permittivity": 7.31, "refractive_index": 2.7, "principal_refractive_indices": [2.701, 2.701, 2.707], "birefringence": 0.006, "reflectance_below_the_gap": 0.211, "electronic_polarisability_Å3_per_formula_unit": 9.09, "electronic_permittivity_tensor": [[7.29, 0, 0], [0, 7.29, 0], [0, 0, 7.33]], "born_charges_e": [{"site": "Zn1", "mean": 2.0, "tensor": [[2.0, 0, 0], [0, 2.0, 0], [0, 0, 2.01]]}, {"site": "Zn2", "mean": 2.01}, {"site": "Zn3", "mean": 1.97, "tensor": [[1.95, 0, 0], [0, 1.95, 0], [0, 0, 2.01]]}, {"site": "Zn4", "mean": 2.0, "tensor": [[1.98, 0, 0], [0, 1.98, 0], [0, 0, 2.03]]}, {"site": "Te1", "mean": -2.0}, {"site": "Te2", "mean": -1.99, "tensor": [[-1.98, 0, 0], [0, -1.98, 0], [0, 0, -2.01]]}, {"site": "Te3", "mean": -1.99}, {"site": "Te4", "mean": -2.0, "tensor": [[-1.97, 0, 0], [0, -1.97, 0], [0, 0, -2.06]]}]}, "measured": ["Measured on ZnTe (F-43m): electronic permittivity 7.3 (optical dielectric constant).", "Measured on ZnTe (F-43m): electronic permittivity 7.28.", "Measured on ZnTe (cubic (-43m), F-43m): refractive index 2.91 (at 700 nm).", "Measured on ZnTe (cubic, F-43m): refractive index 2.99 (at 633 nm).", "Measured on ZnTe (zincblende, F-43m): refractive index 2.7 (300 K)."], "structure": {"cell": {"a": 4.297, "c": 28.127}, "sites": [["Zn", "2a", 0, 0, 0], ["Zn", "2b", "1/3", "2/3", 0.1248], ["Zn", "2b", "1/3", "2/3", 0.3752], ["Zn", "2b", "1/3", "2/3", 0.7499], ["Te", "2a", 0, 0, 0.0936], ["Te", "2b", "1/3", "2/3", 0.2184], ["Te", "2b", "1/3", "2/3", 0.4687], ["Te", "2b", "1/3", "2/3", 0.8438]], "relaxed_in": "r²SCAN+rVV10", "starting_structure": "a guess, made by putting other elements into another crystal's structure, and relaxing or resizing it with learned potentials"}, "ground_state": {"method": "r²SCAN+rVV10", "program": "dft", "energy_above_hull_meV_per_atom": 0, "magnetic_order": "none"}, "notes_on_the_results": {"notes": ["Those differ slightly, which adds to the error of any difference between the runs, and can by itself fail a check.", "The field's k-mesh was a little too coarse. So HSE06's response is corrected by two thirds of the change that r²SCAN shows from that mesh to a converged one, since HSE06's electronic permittivity changed by about that share in our tests. Uncorrected, the mean electronic permittivity is 7.22."]}, "run_times": {"this_property": ["HSE06 single point (16 atoms, 16 k-points): 39 s on 16 vCPUs (Intel Xeon).", "HSE06 DFPT permittivity and Born charges with their ground state, 2 runs (16 atoms): 8.4 min (16 k-points) and 20 min (49 k-points) on 32 vCPUs (Intel Xeon).", "r²SCAN DFPT permittivity and Born charges with their ground state, 2 runs (16 atoms): 86 s (16 k-points) and 2.7 min (49 k-points) on 16 vCPUs (Intel Xeon).", "r²SCAN DFPT permittivity and Born charges with their ground state (16 atoms, 49 k-points, 200-point k-mesh for the density and further k-points of its own for the field's response): 2.0 min on 16 vCPUs (AMD EPYC).", "Together these used 17 vCPU-hours."]}}